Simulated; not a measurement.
{"formula": "Cd2(SO4)(OH)2", "space_group": "P2_1/c", "property": "effective masses", "method": {"name": "r²SCAN without spin–orbit coupling or phonons, as the bare bands' conductivity masses, averaged over each edge's carriers at 300 K", "program": "The DFT code and BoltzTraP2 26.3.1", "known_error": "We have no test on bands as narrow as its holes', whose masses depend strongly on the functional, and whose real carriers often hop as small polarons, while in our tests the electrons' masses of 12 semiconductors were 8% off HSE06's."}, "notes": ["A carrier's mass is the harmonic mean over directions.", "The distance to the next band is the least at one k-point, among the states within 0.1 eV of the edge.", "Coordinates of k are in the reciprocal axes of the conventional cell.", "The remaining notes are on the crystal's structure and ground state.", "The gap in r²SCAN is typically 20 to 30% too narrow, by our tests."], "structure": {"cell": {"a": 6.958, "b": 7.56, "c": 11.439, "beta": 119.86}, "sites": [["Cd", "4e", 0.1553, 0.0353, 0.1676], ["Cd", "4e", 0.3273, 0.1663, 0.5026], ["H", "4e", 0.0775, 0.7146, 0.0457], ["H", "4e", 0.2348, 0.6746, 0.867], ["S", "4e", 0.3097, 0.0082, 0.7819], ["O", "4e", 0.0281, 0.1899, 0.9753], ["O", "4e", 0.1573, 0.5914, 0.312], ["O", "4e", 0.2462, 0.5154, 0.1389], ["O", "4e", 0.3029, 0.2002, 0.8088], ["O", "4e", 0.3199, 0.5687, 0.8756], ["O", "4e", 0.4608, 0.0587, 0.13]], "relaxed_in": "r²SCAN", "starting_structure": "a calculated one from the Materials Project"}, "values": {"electron_mass_mₑ": 0.43, "electron_masses_by_direction_mₑ": {"at 15° from the normal to the ab plane": 0.42, "at 15° from a": 0.44, "along b": 0.45}, "electron_density_of_states_mass_mₑ": 0.43, "effective_density_of_conduction_states_at_300_K_per_cm3": 7e+18, "conduction_bottom_at": "Γ", "distance_to_the_next_conduction_band_eV": 1.84, "hole_mass_mₑ": 5.4, "hole_masses_by_direction_mₑ": {"at 2° from [10−1]": 3.6, "along b": 5.9, "at 24° from the normal to the bc plane": 9.3}, "hole_density_of_states_mass_mₑ": 6.5, "effective_density_of_valence_states_at_300_K_per_cm3": 4.2e+20, "valence_top_at": "near k = (0.5, 0.12, 0)", "distance_to_the_next_valence_band_eV": 0.0}, "ground_state": {"method": "r²SCAN", "program": "dft", "energy_above_hull_meV_per_atom": 0, "magnetic_order": "none"}, "run_times": {"this_property": ["r²SCAN single point with band energies, 7 runs (44 atoms, 24 k-points): from 9 s (bands at 1 k-point) to 74 s (bands at 231 k-points) on 16 vCPUs (AMD EPYC), summing to 5.2 min.", "BoltzTraP2, band interpolation and Boltzmann transport (44 atoms, 11 bands, 526 irreducible k-points): 16 s on 4 vCPUs (AMD EPYC).", "Together these used 84 vCPU-minutes."]}}